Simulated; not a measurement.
{"formula": "YPdGa", "space_group": "P-6m2", "property": "plasma frequency and Fermi velocity", "method": {"name": "r²SCAN", "program": "The DFT code and BoltzTraP2 26.3.1", "known_error": "In our tests on 28 metals, its plasma frequencies missed the measured ones by 13% in the median and were mostly too high, most of all in the magnets Fe and FeSn, at 1.7 and 2.6 times the measured."}, "notes": ["BoltzTraP2 interpolated the bands from 270 irreducible k-points. The sums over the Fermi surface are at 300 K, without spin–orbit coupling. The plasma frequency is Drude's, unscreened. All electrons are taken to have one mean free path λ, which isn't calculated. Correlations that make electrons heavier are left out."], "caution": "The crystal's structure or ground state is in some doubt; see the notes after the results.", "values": {"plasma_frequency_eV": 5.24, "rms_fermi_velocity_1e5_m_per_s": 6.23, "resistivity_times_mean_free_path_1e-16_ohm_m2": 11.6, "lowest_plasma_frequency_eV": 4.94, "highest_plasma_frequency_eV": 5.38, "resistivity_times_mean_free_path_along_best_axis_1e-16_ohm_m2": 11.5, "resistivity_times_mean_free_path_along_worst_axis_1e-16_ohm_m2": 11.8}, "structure": {"cell": {"a": 4.408, "c": 3.599}, "sites": [["Y", "1a", 0, 0, 0], ["Pd", "1d", "1/3", "2/3", 0.5], ["Ga", "1f", "2/3", "1/3", 0.5]], "relaxed_in": "r²SCAN", "starting_structure": "a calculated one from the Alexandria database"}, "ground_state": {"method": "r²SCAN", "program": "dft", "energy_above_hull_meV_per_atom": 41, "magnetic_order": "none"}, "notes_on_the_results": {"notes": ["The plasma frequency is 5.38 eV in the ab plane and 4.94 along c, with a root mean square of 5.24. On their own k-mesh, these sums have 0.55 states per eV and atom at the Fermi level.", "The resistivity times λ is 11.5 × 10⁻¹⁶ Ω m² in the ab plane and 11.8 along c, with a harmonic mean of 11.6.", "The remaining notes are on the crystal's structure and ground state.", "The crystal lies 41 meV per atom above another structure of this formula, one from the Materials Project in space group Pnma."]}, "run_times": {"this_property": ["r²SCAN single point with band energies, 3 runs (3 atoms, 891 k-points): from 13 s (bands at 270 k-points) to 18 s (bands at 320 k-points) on 4 vCPUs, summing to 48 s.", "BoltzTraP2, band interpolation and Boltzmann transport, 2 runs (3 atoms, 4 bands): 10 s (270 irreducible k-points) and 11 s (112 irreducible k-points) on 4 vCPUs (Intel Xeon).", "Together these used 4.6 vCPU-minutes."]}}